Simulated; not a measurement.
{"formula": "K2Na2Eu4Ta2O13", "space_group": "C2/c", "property": "effective masses", "method": {"name": "r²SCAN without spin–orbit coupling or phonons, as the bare bands' conductivity masses, averaged over each edge's carriers at 300 K", "program": "The DFT code and BoltzTraP2 26.3.1"}, "notes": ["A carrier's mass is the harmonic mean over directions.", "The distance to the next band is the least at one k-point, among the states within 0.1 eV of the edge.", "A density-of-states mass is that of one band with both spins which would hold as many carriers.", "Spin–orbit coupling on its heavy atoms can change the masses markedly.", "The moments are held in their order, which a real crystal may have lost at 300 K. Another order, even of nearly the same energy, can halve or double a heavy mass.", "Values are capped at 50 mₑ. A heavier mass is only rough, and the interpolation's noise can make it far too light.", "Coordinates of k are in the reciprocal axes of the conventional cell.", "The remaining notes are on the crystal's structure and ground state.", "r²SCAN puts Eu's filled 4f levels too high, which narrows the gap of a compound of divalent Eu or closes it, and its volume can be 5% too small. It also binds trivalent Eu too weakly, by about 0.6 eV for each Eu atom beyond its usual error, in our test against measurement.", "Beside the open 4f shell of trivalent Ce, Eu or Yb, the gap in r²SCAN usually opens at the 4f levels, and was 4 to 8 times too narrow in our tests on five oxides.", "r²SCAN can choose the wrong magnetic order, or give one to a crystal that really has none."], "caution": "Some of these results are doubtful; see the notes after them.", "structure": {"cell": {"a": 24.121, "b": 5.66, "c": 11.206, "beta": 116.6}, "sites": [["K", "8f", 0.2496, 0.0487, 0.1329], ["Na", "8f", 0.1586, 0.4652, 0.5236], ["Eu", "8f", 0.0627, 0.4663, 0.6743], ["Eu", "8f", 0.0627, 0.0416, 0.9485], ["Ta", "8f", 0.151, 0.0316, 0.2818], ["O", "4e", 0, 0.7417, 0.25], ["O", "8f", 0.001, 0.2508, 0.4786], ["O", "8f", 0.1021, 0.2298, 0.342], ["O", "8f", 0.1307, 0.1912, 0.6376], ["O", "8f", 0.1321, 0.2736, 0.1418], ["O", "8f", 0.1339, 0.2277, 0.8754], ["O", "8f", 0.2357, 0.0591, 0.3763]], "relaxed_in": "r²SCAN", "starting_structure": "a measured one from the Crystallography Open Database"}, "values": {"electron_mass_mₑ": "over 50", "electron_masses_by_direction_mₑ": {"along c": 32, "along b": "over 50", "normal to the bc plane": "over 50"}, "electron_density_of_states_mass_mₑ": 14, "effective_density_of_conduction_states_at_300_K_per_cm3": 1.3e+21, "conduction_bottom_at": "near k = (0, 0.24, 0)", "distance_to_the_next_conduction_band_of_its_spin_eV": 0.0, "distance_to_the_conduction_bottom_of_the_other_spin_eV": 3.49, "hole_mass_mₑ": 35, "hole_masses_by_direction_mₑ": {"along b": 19, "along c": 32, "normal to the bc plane": "over 50"}, "hole_density_of_states_mass_mₑ": 10, "effective_density_of_valence_states_at_300_K_per_cm3": 7.9e+20, "valence_top_at": "Γ", "distance_to_the_next_valence_band_of_its_spin_eV": 0.0, "distance_to_the_valence_top_of_the_other_spin_eV": 0.86}, "ground_state": {"method": "r²SCAN", "program": "dft", "energy_above_hull_meV_per_atom": 0, "magnetic_order": "ferromagnetic", "kind_of_order_is_decided_in_this_method": false}, "notes_on_the_results": {"notes": ["The conduction band comes within 0.02 eV of its bottom at Γ too.", "Electrons, whose edge lies at a point near k = (0, 0.24, 0): 32.3 mₑ along c, 320 along b and 5200 normal to the bc plane, with a harmonic mean of 87. Their band comes within 0.02 eV of that edge at Γ, where the gap counts as direct. Their density-of-states mass, that of one band with both spins which would hold as many carriers as all their valleys do, is 14.2 mₑ. At the edge's own wavevector, the next band of its spin lies 0.04 eV higher. Among the states within 0.1 eV of the edge, that vertical distance falls to zero. The other spin's edge lies about 3.49 eV higher.", "Holes, whose edge lies at Γ: 19.0 mₑ along b, 31.7 along c and 430 normal to the bc plane, with a harmonic mean of 34.7. Their density-of-states mass, that of one band with both spins which would hold as many carriers as all their valleys do, is 9.97 mₑ. At the edge's own wavevector, the next band of its spin lies 0.03 eV lower. Among the states within 0.1 eV of the edge, that vertical distance falls to zero. The other spin's edge lies about 0.86 eV lower.", "The gap of these bands, 0.42 eV, is well under HSE06's, 3.24, so their edges may be other states than the real ones, or have other shapes.", "The remaining notes are on the crystal's structure and ground state.", "Its Eu has a moment of about 6 μB, which marks it as trivalent, or nearly so. The real trivalent ion has no moment in its ground state, since its orbital moment, which is left out here, cancels its spin. r²SCAN also puts its one empty majority-spin 4f level at or just above the Fermi level, which closes any real gap or makes it far too narrow.", "The magnetic order is undecided, since the lowest states are too close to rank with confidence."], "on_the_method": {"known_error": "We have no test on magnets or on bands as narrow as its electrons' and holes', whose masses depend strongly on the functional, and whose real carriers often hop as small polarons."}}, "run_times": {"this_property": ["r²SCAN single point with band energies, 8 runs (46 atoms, 64 k-points, spin-polarised): from 49 s (bands at 1 k-point) to 4.8 min (bands at 160 k-points) on 16 vCPUs (AMD EPYC), summing to 22 min.", "BoltzTraP2, band interpolation and Boltzmann transport (46 atoms, 22 bands, 157 irreducible k-points): 7 s on 4 vCPUs (AMD EPYC).", "Together these used 5.8 vCPU-hours."]}}